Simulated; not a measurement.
{"formula": "Ta8NbW2", "space_group": "C2/m", "property": "optical response and colour of a metal", "method": {"name": "r²SCAN", "program": "dft", "known_error": "In our tests on 21 metals, its reflectance near 633 nm missed the measured one by 4 percentage points in the median, but by 19 to 28 in copper, TiN and AuAl₂, and in an earlier test by 38 in VN."}, "notes": ["The spectrum is that of independent particles, without local fields or spin–orbit coupling. The free electrons' damping isn't calculated, but taken as 0.1 eV. The transitions between bands are smeared by 0.1 eV, and their lifetimes, which would smooth peaks and dips, are left out.", "A reflectance is a flat surface's at normal incidence, and the colour is that of its mirror reflection in daylight. They and ε are means over polarisations. The film is free-standing and has that mean ε, and the sunlight is AM1.5G. The sphere is far smaller than the wavelength, and a value for a range is a mean over photon energy.", "The lowest plasmon is taken as the first energy at which ε₁ rises through zero with an ε₂ under 2, or under 5 if that zero is sharp. The strongest peak of energy loss can lie far higher. Over 8 eV ε₁ often grazes zero, so the plasmon can be many eV wide, and another zero could have counted. Its energy hasn't been tested against measurement."], "values": {"unscreened_plasma_energy_of_free_electrons_eV": 5.88, "least_unscreened_plasma_energy_over_polarisations_eV": 5.64, "polarisation_of_plasmon_and_onset": "none, as they are those of the mean ε", "lowest_plasmon_eV": 22.8, "interband_onset_eV": null, "reflectance_percent": {"450 nm": 47, "550 nm": 47, "633 nm": 49, "650 nm": 50}, "permittivity_at_633_nm": {"ε1": -1.1, "ε2": 14}, "interband_ε2": {"0.5 eV": 115, "0.75 eV": 48, "1 eV": 22, "1.25 eV": 13, "1.5 eV": 12, "2 eV": 14, "3 eV": 17, "5 eV": 17}, "plasmonic_quality_−ε1/ε2_at_633_nm": 0.08, "colour_CIELAB": {"L*": 74, "a*": 2, "b*": 0, "C*": 2}, "sunlight_absorbed_by_an_opaque_piece_percent": 34, "daylight_through_a_10_nm_film_percent": 29, "width_of_hyperbolic_range_eV": 0.0, "absorption_of_a_small_sphere_in_water_um2_per_um3": {"400 to 700 nm": 15, "700 to 1350 nm": 5.2}, "mean_interband_ε2_from_800_to_2500_nm": 35}, "structure": {"cell": {"a": 13.486, "b": 4.648, "c": 7.098, "beta": 119.55}, "sites": [["Ta", "4i", 0.095, 0, 0.4569], ["Ta", "4i", 0.1821, 0, 0.9204], ["Ta", "4i", 0.3604, 0, 0.8087], ["Ta", "4i", 0.4506, 0, 0.2734], ["Nb", "2a", 0, 0, 0], ["W", "4i", 0.2743, 0, 0.3638]], "relaxed_in": "r²SCAN", "starting_structure": "a calculated one from the Alexandria database"}, "ground_state": {"method": "r²SCAN", "program": "dft", "energy_above_hull_meV_per_atom": 6, "magnetic_order": "none"}, "notes_on_the_results": {"notes": ["The free electrons' plasma energy is 5.88 eV (6.2 at 52° from a, 5.7 along b and 5.6 at 23° from c). The mean ε₁ first rises through zero at 2.06 eV, but with an ε₂ of 15 that is too damped to count as a plasmon. The lowest zero that is sharp, or has little loss, is the plasmon at 22.80 eV.", "Up to 8 eV, the mean ε₂ of the transitions between bands has local peaks of 17 at 3.1 eV and 20 at 5.6 eV. It is already over 1 at 0.3 eV, the lowest energy that is looked at, so no onset is given. A clear window, in which it stays under 1 just above the plasmon, is looked for only where the plasmon lies under 5 eV.", "The absorption of a small sphere of it in water has no strong, clear peak between 0.5 and 5 eV. The sphere's plasmon needs ε₁ near −3.5 and a small ε₂.", "From 5.29 eV to 5.38 eV, ε₁ is negative for one polarisation and positive for another. But to count as hyperbolic it has to be larger in size than ε₂ in both, and no such range is 0.05 eV wide. Within that stretch it comes nearest at 5.35 eV, where ε is −0.56 + 19i nearly perpendicular to the bc plane and 0.52 + 20i at 9° from c."]}, "run_times": {"this_property": ["r²SCAN single point with independent-particle optics (11 atoms, 300 k-points, 150-point k-mesh for the optics, 187 bands, k·p interpolation between the k-points): 64 s on 16 vCPUs (AMD EPYC)."]}}